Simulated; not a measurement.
{"formula": "BaAuPuS3", "space_group": "Cmcm", "property": "Bader charges", "method": {"name": "r²SCAN, with Bader's analysis of the density", "program": "our DFT code", "known_error": "In our tests on over 100 crystals, our DFT code's and VASP's mean charges of an element differed by 0.01 e in the median, and by about 0.3 e at most, in perchlorates, where our DFT code's match a calculation with all the electrons."}, "notes": ["A Bader charge is not an oxidation state: in a salt it's usually smaller, and in an alloy it also counts how the atoms share the space.", "Our own script averages the atoms' charges, and gives any maximum of the density on a bond between two like atoms of a non-metal or metalloid to those atoms.", "The values leave out spin–orbit coupling.", "The remaining notes are on the crystal's structure and ground state.", "A partly filled 5f shell has several states in r²SCAN, and a calculation can end in one that is up to 0.1 eV per atom above the lowest, with another gap and another ranking of the magnetic orders.", "r²SCAN puts the filled 5f levels of plutonium too high and the empty ones too low, so the real gap may be much wider than r²SCAN's.", "The ground state's two gaps alone don't show whether spin–orbit coupling has inverted the bands.", "r²SCAN can choose the wrong magnetic order, or give one to a crystal that really has none."], "caution": "The crystal's structure or ground state is in some doubt; see the notes after the results.", "values": {"mean_charges_e": {"Ba": 1.5, "Au": -0.07, "Pu": 1.79, "S": -1.07}, "mean_basin_volumes_Å3": {"Ba": 26.4, "Au": 22.1, "Pu": 19.9, "S": 27.1}}, "structure": {"cell": {"a": 4.158, "b": 13.761, "c": 10.475}, "sites": [["Ba", "4c", 0, 0.2537, 0.25], ["Au", "4c", 0, 0.539, 0.25], ["Pu", "4a", 0, 0, 0], ["S", "4c", 0, 0.9233, 0.25], ["S", "8f", 0, 0.3638, 0.5527]], "relaxed_in": "r²SCAN", "starting_structure": "a calculated one from the Alexandria database"}, "ground_state": {"method": "r²SCAN", "program": "our DFT code", "energy_above_hull_meV_per_atom": 40, "magnetic_order": "ferromagnetic", "kind_of_order_is_decided_in_this_method": false}, "notes_on_the_results": {"notes": ["The remaining notes are on the crystal's structure and ground state.", "The ground state's moments on plutonium are the spins alone, without the orbital moments that spin–orbit coupling brings. The real moments on plutonium, and their order, may be quite different, or they may vanish.", "The magnetic order is undecided, since the lowest states are too close to rank with confidence.", "The magnetic order is in doubt, since the runs that ranked the orders may have filled the orbitals differently."]}, "run_times": {"this_property": ["Our DFT code, r²SCAN single point with Bader charges (12 atoms, 144 k-points, spin-polarised): 61 s on 16 vCPUs (Intel Xeon)."]}}